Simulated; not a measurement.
{"formula": "RaCrN3", "space_group": "P2_1/m", "property": "relaxed structure and formation energy", "method": {"name": "r²SCAN", "program": "dft", "known_error": "On magnetic metals in our tests, it missed measured formation enthalpies by 0.08 eV per atom and volumes by 2% on average."}, "notes": ["DFT took every step of the relaxation. No distortion of lower symmetry was looked for, except any that an order of spins or orbitals brings, so the crystal may be unstable against one.", "The values with spin–orbit coupling rest on a further run, with no atom moved and the spins started along c. All the others leave it out.", "The hull is built from a list of measured and predicted phases of these elements, in the same method. Most of those were relaxed by a learned potential and then loosely by DFT, which in a few left the potential's cell as it was.", "In our tests the cohesive energies of 22 transition metals missed by 0.4 eV per atom on average, and a compound carries its elements' errors in proportion.", "The states at the Fermi level are averaged over about 0.1 eV.", "A label such as N1 counts that element's sites, in the structure's order.", "The formation energy is relative to bcc Ra, antiferromagnetic bcc Cr and N₂ molecules.", "Our list of phases has no other structure of this formula, so none was compared.", "Nearly all the compounds of Ra from which the hull is built are copies of like elements' compounds, so a missing competing phase is likelier than usual.", "Radium has no stable isotope, so this crystal is radioactive.", "r²SCAN can give a metal moments that are too large, or that the real one lacks, and can choose the wrong order."], "caution": "Some of these results are doubtful; see the notes after them.", "structure": {"cell": {"a": 4.196, "b": 5.856, "c": 6.597, "beta": 103.24}, "sites": [["Ra", "2e", 0.3882, 0.25, 0.7246], ["Cr", "2e", 0.0797, 0.25, 0.1615], ["N", "2a", 0, 0, 0], ["N", "2e", 0.4902, 0.25, 0.305], ["N", "2e", 0.8056, 0.25, 0.3561]], "relaxed_in": "r²SCAN", "before_relaxation": {"source": "a guess, made by putting other elements into another crystal's structure, with its cell estimated from like compounds, by learned potentials and a fit to DFT's volumes", "space_group": "P2_1/m", "cell": {"a": 4.242, "b": 5.864, "c": 6.644, "beta": 104.95}, "sites": [["Ra", "2e", 0.3813, 0.25, 0.7317], ["Cr", "2e", 0.0881, 0.25, 0.172], ["N", "2a", 0, 0, 0], ["N", "2e", 0.5034, 0.25, 0.3195], ["N", "2e", 0.8245, 0.25, 0.3732]]}}, "values": {"formation_energy_eV_per_atom": -0.689, "energy_above_hull_meV_per_atom": 26, "cohesive_energy_eV_per_atom": 4.55, "band_gap_eV": 0.0, "states_at_fermi_level_per_eV_per_atom": 0.11, "unenhanced_sommerfeld_coefficient_mJ_per_K2_per_mol_of_atoms": 0.27, "density_g_per_cm3": 6.74, "volume_Å3_per_atom": 15.78, "magnetic_order": "ferromagnetic", "kind_of_order_is_decided_in_this_method": true, "net_moment_μB_per_formula_unit": 1.0, "formation_energy_with_spin_orbit_eV_per_atom": -0.688, "band_gap_with_spin_orbit_eV": 0.0, "states_at_fermi_level_with_spin_orbit_per_eV_per_atom": 0.11, "dimensions_of_bonding": 3, "is_polar": false, "nearest_neighbours_Å": {"N–N": 1.29, "Cr–N": 1.77, "Ra–N": 2.9}, "neighbours": {"Ra": "11 N at 2.90 to 3.31 Å [1 more N at 3.75 Å]", "Cr": "4 N (1 at 1.77, 2 at 1.80 and 1 at 1.91 Å) [CrN₄ tetrahedron]", "N1": "2 Cr at 1.80 Å (180° apart) and 4 Ra (2 at 3.07 and 2 at 3.15 Å)", "N2": "1 N at 1.29 Å, 1 Cr at 1.77 Å (N–N–Cr 163°) and 3 Ra (1 at 2.90 and 2 at 2.99 Å)", "N3": "1 N at 1.29 Å, 1 Cr at 1.91 Å (N–N–Cr 124°) and 4 Ra (1 at 3.03, 2 at 3.05 and 1 at 3.31 Å)"}, "shortest_distances_of_other_pairs_Å": {"Ra–Cr": 3.42, "Cr–Cr": 3.59}, "lowest_mixture_of_other_formulas": [{"formula": "Ra2CrN3", "space_group": "P-1", "share_of_atoms": 0.6, "formation_energy_eV_per_atom": -0.899, "structure_is_by_analogy": true}, {"formula": "N2", "space_group": "Pa-3", "share_of_atoms": 0.2, "formation_energy_eV_per_atom": -0.016, "structure_is_from": "the Materials Project"}, {"formula": "CrN", "space_group": "Fm-3m", "share_of_atoms": 0.2, "formation_energy_eV_per_atom": -0.862, "structure_is_from": "the Materials Project"}], "energy_above_that_mixture_meV_per_atom": 26}, "notes_on_the_results": {"notes": ["Through its 11 N, Ra shares faces with 4 Ra, edges with 6 Ra and 7 Cr, and corners with 4 Ra and 1 Cr. Through its 4 N, Cr shares edges with 7 Ra, and corners with 1 Ra and 2 Cr (Cr–N–Cr 180°).", "The relaxed crystal is itself among the listed phases, one built by analogy with a form of BaCrN₃.", "It has no gap, as the valence and conduction bands overlap, by at least 0.47 eV.", "With spin–orbit coupling it has no gap, as the valence and conduction bands, of both spins together, overlap by at least 0.47 eV. Without it there is none, as they overlap by at least 0.47 eV. The two overlaps come from different k-points, so a change in them needn't all be the coupling's.", "Its bands, in r²SCAN, touch or overlap only slightly, and that functional can close a real gap."]}, "run_times": {"relaxation_and_ground_state": ["r²SCAN single point, 2 runs (10 atoms): 36 s (300 k-points, light settings) and 46 s (60 k-points, spin-polarised) on 4 vCPUs (Intel Xeon).", "r²SCAN single point, 30 runs (spin-polarised): from 13 s (10 atoms, 270 k-points, light settings) to 3.3 min (20 atoms, 336 k-points) on 16 vCPUs, summing to 26 min.", "r²SCAN relaxation, 5 runs (spin-polarised): from 55 s (10 atoms, 270 k-points, 8 steps) to 12 min (40 atoms, 75 k-points, 10 steps) on 16 vCPUs, summing to 33 min.", "r²SCAN single point with band energies, 3 runs (10 atoms, 576 k-points, spin-polarised): from 23 s (bands at 19 k-points) to 1.9 min (bands at 416 k-points) on 16 vCPUs, summing to 3.7 min.", "r²SCAN single point with density of states (10 atoms, 126 k-points, 1,008-point k-mesh for the density of states, spin-polarised): 53 s on 16 vCPUs (Intel Xeon).", "r²SCAN+SOC single point with density of states (10 atoms, 126 k-points, 1,008-point k-mesh for the density of states): 80 s on 16 vCPUs (AMD EPYC).", "r²SCAN+SOC single point with band energies (10 atoms, 126 k-points, bands at 20 k-points): 36 s on 16 vCPUs (AMD EPYC).", "Together these used 18 vCPU-hours."]}}